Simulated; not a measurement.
{"formula": "MoIr", "space_group": "Pmma", "property": "phonon spectrum", "method": {"name": "harmonic phonons by finite displacements in r²SCAN", "program": "The DFT code for the forces and phonopy 4.13 for the interpolation, with our own scripts for the force constants and sums", "known_error": "In our tests on crystals that r²SCAN makes metals without moments, the entropy at 298 K was typically 2% from the measured one and at worst 13% too low (13 crystals), the highest optical frequency at Γ, without any longitudinal shift, typically 4% and at worst 14% (14), and the zone's boundary wasn't tested."}, "notes": ["The force constants are from frozen waves at 12 distinct wavevectors, on a superlattice that is at least 8 Å across.", "The electrons are smeared by 0.15 eV, which weakens any anomaly that comes from the Fermi surface.", "On a superlattice under 10 Å across the displacements may be off by 5% or more, since it has few of the long waves on which they rest.", "The sums over the modes are given whether or not the crystal survives to each temperature, and leave out anharmonicity, thermal expansion and the electrons' part.", "The k-points can move a metal's low modes far: in our tests a denser mesh raised one by half in one metal, and made a large imaginary one real in another.", "An instability that the Fermi surface causes between the calculated wavevectors could be missed, as could a weak one to a uniform strain.", "The Debye temperature is that of a Debye spectrum with the same mean frequency, and can lie far from the usual one, which rests on the sound waves.", "The dispersion's lines are in the reciprocal axes of the conventional cell, and run from Γ up to the wave that doubles the primitive cell. A point with * is interpolated, which is least sure for the lowest branches, and can make a real mode imaginary. On a superlattice under 10 Å across, a low mode with * can be off by half or more, as one was in our test of HfVGe.", "Wavevectors q are in the reciprocal axes of the conventional cell.", "The values leave out spin–orbit coupling."], "structure": {"cell": {"a": 4.43, "b": 2.76, "c": 4.819}, "sites": [["Mo", "2e", 0.25, 0, 0.1707], ["Ir", "2f", 0.25, 0.5, 0.6756]], "relaxed_in": "r²SCAN", "starting_structure": "a measured one from the Crystallography Open Database"}, "values": {"has_imaginary_modes": false, "highest_frequency_cm-1": 263, "optical_frequencies_at_gamma_cm-1": [85, 114, 147, 158, 174, 178, 184, 204, 221], "frequencies_at_zone_boundary_cm-1": {"q = (0, 0, 1/2)": [64, 95, 97, 107, 141, 144, 155, 164, 168, 201, 226, 246], "q = (1/2, 0, 0)": [98, 98, 105, 105, 136, 136, 155, 155, 203, 203, 238, 238], "q = (0, 1/2, 1/2)": [111, 117, 121, 149, 158, 175, 189, 198, 203, 211, 213, 214], "q = (1/2, 0, 1/2)": [116, 116, 120, 120, 155, 155, 168, 168, 204, 204, 263, 263], "q = (1/2, 1/2, 1/2)": [119, 119, 149, 149, 151, 151, 165, 165, 187, 187, 221, 221], "q = (1/2, 1/2, 0)": [122, 122, 144, 144, 161, 161, 195, 195, 197, 197, 217, 217], "q = (0, 1/2, 0)": [128, 131, 144, 162, 170, 179, 188, 210, 215, 219, 227, 235]}, "dispersion_cm-1": {"(ζ, 0, 0)": {"ζ = 0": [0, 0, 0, 85, 114, 147, 158, 174, 178, 184, 204, 222], "ζ = 1/8*": [27, 28, 62, 100, 116, 146, 153, 172, 182, 187, 206, 223], "ζ = 1/4*": [55, 55, 108, 117, 122, 143, 145, 169, 190, 195, 213, 229], "ζ = 3/8*": [79, 82, 111, 122, 132, 136, 148, 163, 196, 204, 227, 237], "ζ = 1/2": [98, 98, 105, 105, 136, 136, 155, 155, 203, 203, 238, 238]}, "(0, ζ, 0)": {"ζ = 0": [0, 0, 0, 85, 114, 147, 158, 174, 178, 184, 204, 222], "ζ = 1/8*": [49, 50, 88, 108, 136, 153, 162, 174, 182, 188, 206, 226], "ζ = 1/4": [89, 92, 144, 152, 158, 166, 173, 179, 190, 207, 209, 230], "ζ = 3/8*": [118, 119, 146, 162, 174, 178, 182, 204, 208, 211, 227, 229], "ζ = 1/2": [128, 131, 144, 162, 170, 179, 188, 210, 215, 219, 227, 235]}, "(0, 0, ζ)": {"ζ = 0": [0, 0, 0, 85, 114, 147, 158, 174, 178, 184, 204, 222], "ζ = 1/8*": [26, 30, 52, 87, 114, 149, 159, 171, 173, 190, 207, 225], "ζ = 1/4*": [47, 57, 92, 96, 111, 154, 160, 160, 172, 196, 214, 234], "ζ = 3/8*": [60, 80, 101, 106, 127, 149, 159, 160, 170, 199, 223, 243], "ζ = 1/2": [64, 95, 97, 107, 141, 144, 155, 164, 168, 201, 226, 246]}}, "density_of_states": {"bin_width_cm-1": 20, "percent_of_modes": [0, 0, 1, 1, 3, 13, 9, 18, 13, 16, 13, 10, 2, 0]}, "mean_frequency_cm-1": 167, "mean_frequency_by_element_cm-1": {"Mo": 189, "Ir": 145}, "debye_temperature_of_the_mean_frequency_K": 320, "widest_gap_cm-1": 0, "zero_point_energy_meV_per_atom": 31.0, "vibrational_free_energy_meV_per_atom": {"50 K": 31, "100 K": 28, "200 K": 11, "298 K": -17, "600 K": -147, "1000 K": -378}, "vibrational_entropy_J_per_K_mol_atoms": {"50 K": 2.0, "100 K": 9.4, "200 K": 22.9, "298 K": 32.0, "600 K": 48.9, "1000 K": 61.5}, "isochoric_heat_capacity_J_per_K_mol_atoms": {"50 K": 5.8, "100 K": 15.8, "200 K": 22.0, "298 K": 23.6, "600 K": 24.6, "1000 K": 24.8}, "isochoric_specific_heat_at_298_K_J_per_g_K": 0.164, "mean_on_site_force_constant_N_per_m": {"Mo": 210, "Ir": 251}, "rms_displacement_along_one_axis_at_298_K_Å": {"Mo": 0.052, "Ir": 0.048}, "rms_displacement_along_one_axis_at_0_K_Å": {"Mo": 0.031, "Ir": 0.026}, "rms_displacement_by_axis_at_298_K_Å": {"Mo": {"a": 0.055, "b": 0.052, "c": 0.049}, "Ir": {"a": 0.05, "b": 0.045, "c": 0.05}}}, "ground_state": {"method": "r²SCAN", "program": "dft", "energy_above_hull_meV_per_atom": 0, "magnetic_order": "none"}, "notes_on_the_results": {"notes": ["The zone's boundary is listed only where a wave doubles the cell. The softest mode there has 54% of its kinetic energy on Mo and 46% on Ir, and moves the atoms mostly along a. Mo moves furthest.", "The spectrum has no gap wider than 6 cm⁻¹."]}, "run_times": {"this_property": ["r²SCAN single point (4 atoms, 2,304 k-points): 29 s on 4 vCPUs (AMD EPYC).", "r²SCAN single point, 29 runs: from 12 s (4 atoms, 2,304 k-points) to 1.9 min (16 atoms, 576 k-points) on 16 vCPUs, summing to 20 min.", "phonopy, phonon spectrum and thermal properties from given force constants (4 atoms): 2 s on 4 vCPUs (AMD EPYC).", "phonopy, phonon density of states from given force constants (4 atoms): 1 s on 4 vCPUs (AMD EPYC).", "phonopy, phonon dispersion from given force constants (4 atoms): 2 s on 4 vCPUs (AMD EPYC).", "Together these used 5.4 vCPU-hours."]}}